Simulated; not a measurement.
{"formula": "IBrCl2", "space_group": "P-1", "property": "relaxed structure and formation energy", "method": {"name": "r²SCAN+rVV10", "program": "dft", "known_error": "On crystals of molecules or chains in our tests, it missed measured formation enthalpies by 0.07 eV per atom and volumes by 3% on average. Its competing phases and elements may have used any of our builds. Put on one zero, their energies agreed within 0.13 meV per atom in nine of ten, but about one magnetic run in fifty ended in another state."}, "notes": ["The values with spin–orbit coupling rest on a further run, with no atom moved. All the others leave it out.", "The hull is built from a list of measured and predicted phases of these elements, in the same method. Most of those were relaxed by a learned potential and then loosely by DFT, which in a few left the potential's cell as it was.", "The cohesive energy is relative to free atoms, and not to free molecules.", "A label such as Cl1 counts that element's sites, in the structure's order.", "The formation energy is relative to solid I₂, solid Br₂ and Cl₂ molecules."], "caution": "Some of these results are doubtful; see the notes after them.", "structure": {"cell": {"a": 5.419, "b": 5.735, "c": 8.548, "alpha": 73.89, "beta": 78.53, "gamma": 82.03}, "sites": [["I", "2i", 0.1888, 0.5072, 0.1794], ["Br", "2i", 0.238, 0.2317, 0.4597], ["Cl", "2i", 0.1236, 0.789, 0.8606], ["Cl", "2i", 0.4714, 0.7876, 0.1909]], "relaxed_in": "r²SCAN+rVV10", "before_relaxation": {"source": "a calculated one, made by putting other elements into a structure from the Materials Project or the Crystallography Open Database and relaxing it with the learned potential PET-OMat", "space_group": "P-1", "cell": {"a": 6.02, "b": 6.434, "c": 9.225, "alpha": 73.4, "beta": 80.97, "gamma": 82.12}, "sites": [["I", "2i", 0.1857, 0.4902, 0.1699], ["Br", "2i", 0.2419, 0.2155, 0.4273], ["Cl", "2i", 0.1031, 0.7574, 0.8861], ["Cl", "2i", 0.4375, 0.7401, 0.1889]]}}, "values": {"formation_energy_eV_per_atom": -0.25, "energy_above_hull_meV_per_atom": 1, "cohesive_energy_eV_per_atom": 1.64, "band_gap_eV": 1.59, "gap_is_direct": false, "least_direct_gap_eV": 1.64, "density_g_per_cm3": 3.7, "volume_Å3_per_atom": 31.14, "magnetic_order": "none", "formation_energy_with_spin_orbit_eV_per_atom": -0.253, "band_gap_with_spin_orbit_eV": 1.57, "least_direct_gap_with_spin_orbit_eV": 1.61, "dimensions_of_bonding": 0, "is_polar": false, "nearest_neighbours_Å": {"I–Cl": 2.4, "I–Br": 2.52}, "neighbours": {"I": "3 Cl (1 at 2.40, 1 at 2.69 and 1 at 2.82 Å) and 1 Br at 2.52 Å", "Br": "1 I at 2.52 Å", "Cl1": "2 I at 2.69 and 2.82 Å (94° apart)", "Cl2": "1 I at 2.40 Å"}, "lowest_mixture_of_other_formulas": [{"formula": "ICl3", "space_group": "P-1", "share_of_atoms": 0.667, "formation_energy_eV_per_atom": -0.355, "structure_is_from": "the Materials Project"}, {"formula": "IBr3", "space_group": "P-1", "share_of_atoms": 0.333, "formation_energy_eV_per_atom": -0.043, "structure_is_by_analogy": true}], "energy_above_that_mixture_meV_per_atom": 1}, "notes_on_the_results": {"notes": ["DFT reaches this structure both by itself and after a learned potential has taken the relaxation's first steps. No distortion of lower symmetry was looked for, except any that an order of spins or orbitals brings, so the crystal may be unstable against one.", "Through its 1 Br and 3 Cl, I shares an edge with 1 I.", "The strongest bonds, judged by their lengths, form separate I₂Br₂Cl₄ groups, and the shortest contact between those is Cl–Cl at 3.38 Å.", "Another structure of this formula, one from Alexandria in space group P2_1/c, whose strongest bonds, judged by their lengths, form chains, lies 1 meV per atom above the crystal, which counts as a tie, and has nearly the same volume.", "No moments survive from a start with parallel spins.", "The band gap is indirect, from the zone-boundary point k = (0.5, 0, 0.5) to a point near k = (0.2, 0.34, −0.21). The least direct gap lies at the zone-boundary point k = (0.5, 0, 0.5). Here k is in the reciprocal axes of the conventional cell.", "In our tests on crystals of molecules, so narrow a gap in r²SCAN+rVV10 was typically 25 to 40% narrower than HSE06's, which may itself be too narrow."]}, "run_times": {"relaxation_and_ground_state": ["r²SCAN+rVV10 single point, 3 runs (8 atoms): from 9 s (24 k-points) to 24 s (32 k-points, spin-polarised) on 4 vCPUs (Intel Xeon), summing to 53 s.", "r²SCAN+rVV10 relaxation, 4 runs (8 atoms): from 13 s (48 k-points, 7 steps) to 16 s (36 k-points, 11 steps) on 16 vCPUs (Intel Xeon), summing to 58 s.", "r²SCAN+rVV10 relaxation (8 atoms, 24 k-points, 8 steps): 27 s on 4 vCPUs (Intel Xeon).", "r²SCAN+rVV10 single point with band energies (8 atoms, 48 k-points, bands at 154 k-points): 7 s on 16 vCPUs (Intel Xeon).", "r²SCAN+rVV10 single point with band energies (8 atoms, 48 k-points, bands at 38 k-points): 16 s on 4 vCPUs (Intel Xeon).", "r²SCAN+rVV10+SOC single point with band energies (8 atoms, 24 k-points, bands at 12 k-points): 8 s on 16 vCPUs (Intel Xeon).", "Together these used 26 vCPU-minutes."]}}